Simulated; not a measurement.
{"reaction": "[As(H₂PO₄)(OH)₂] ⇌ [As(HPO₄)(OH)₂]⁻ + H⁺", "what": "Loss of a proton from As(III) with 1 × phosphate, at a net charge of 0", "ligand": {"name": "phosphate", "as_a_neutral_molecule": "H₃PO₄", "SMILES_without_its_movable_protons,_and_with_its_donors_numbered": "[O-:1]P([O-:2])([O-:3])=[O:4]"}, "about": "An equilibrium in water at 25 °C and infinite dilution, of the sort that decides what wet etches, cleans and polishes dissolve and keep in solution. A complex here has one central atom, and is given in its lowest form found, with whatever number of bound waters that has. Ions and ligands are crossed to fill series, so many of these species would really precipitate, polymerise or react further, or form too slowly to be seen, and none of that is considered.", "series": ["Loss of a proton from M(III) with 1 × phosphate, at a net charge of 0", "Loss of a proton from As(III) with 1 × L, at a net charge of 0", "Loss of a proton from As(III) with n × phosphate, at a net charge of 0", "Loss of a proton from As(III) with 1 × phosphate, at a net charge of q"], "method": {"solvent": "There are two models of the water, both inside a continuum. The fuller one gives each solute 12 explicit outer waters, beyond any that are bound to its centre. The other has no outer waters. The continuum has no hydrogen bonds, and hydrates small or highly charged ions too weakly, so without outer waters a reaction that neutralises charge is often too favourable by many powers of ten.", "structures": "The learned potential OrbMol-v2, with a cheap continuum and corrections from DFT, searched the number of bound waters, the donors, the protons' places, the shape and the conformation. The lowest forms were then relaxed in B3LYP-D4 by PySCF, in C-PCM water with SMD's radii, with def2-SVP on H to F, def2-TZVP on heavier atoms (less the main groups' f functions), and diffuse functions on N, chalcogens and halogens. They were ranked by their free energy in ωB97M-V, the main method, less 8 kJ/mol for each bound water, which is our estimate of its gain from outer waters. The lowest was given outer waters, as were any close second and any likely form with one or two more bound waters, which may last only among outer ones. The lowest of those was then taken, by that method and the potential's vibrations, or by DFT's own where those were in doubt. It's used in every method. The model with no outer waters uses the form from which that cluster was begun, which needn't be its own lowest. Except under its clusters, a species is described below as it is with no outer waters.", "outer_waters": "The learned potential searched about 250 arrangements of the outer waters on that form, and B3LYP-D4 relaxed the whole of the likeliest cluster in which the solute keeps its protons and ligands. Its vibrations are from one-sided differences of DFT's forces, less the potential's estimate of their anharmonic error. A solute X has the chemical potential of X(H₂O)₁₂, less that of (H₂O)₁₂ at a twelfth of the liquid's concentration. One minimum so stands for the liquid's many arrangements. Bound waters may come off as it relaxes, which leaves more than 12 outer ones, and those further ones are subtracted at water's own chemical potential. The solute's conformation isn't searched again among the waters, so it may keep an inner hydrogen bond that they would really open. A free ligand, or an ion with only water's ligands, usually has the mean of two or three independent searches. Any CCSD(T) value with outer waters is ωB97M-V's, plus what CCSD(T) changes in the reaction without them, in which each proton is for this counted as H₃O⁺ less H₂O. There is none if a species has another form among the waters.", "free_energies": "All methods share the terms for nuclear motion: a rigid rotor with B3LYP-D4's unscaled harmonic vibrations, from differences of its forces, with Grimme's free-rotor entropy for modes under about 100 cm⁻¹. Small imaginary wavenumbers, which waters' nearly free turns often give, count as real. The terms include the spin's multiplicity and the symmetry number, which for a complex and its clusters is that of its donors on the nearest ideal polyhedron, halved if it's chiral and its ligand isn't. A linear complex has the whole molecule's, if that is larger. Other forms, conformers and orbital degeneracy aren't counted. Solutes are at 1 mol/L, and water is the pure liquid.", "energies": "Final energies are single points by PySCF, in the def2-TZVPD basis with density fitting, in SMD's continuum of water at 25 °C, with SMD18's radii for Br and I and at least 2 Å for each metal. Elements past Kr have def2's scalar-relativistic core potentials, and there is no other relativity, no spin–orbit coupling and no counterpoise correction. The second continuum is C-PCM, with 1.2 times the van der Waals radii (1.32 Å for H, and at least 2.4 Å for metals) and no surface tensions. The values in a vacuum are on the same structures. There most ions with two or more negative charges don't bind their last electrons, which only the basis holds in. CCSD(T) is a composite estimate of its basis limit in a vacuum, with ωB97M-V's solvation energy added: Hartree–Fock in quadruple zeta, MP2's correlation extrapolated from triple and quadruple zeta (both by PySCF), and Psi4's DLPNO-CCSD(T) less its local MP2 in triple zeta, with its normal cut-offs, but for a tight one on pairs and looser ones on triples. The bases are jun-cc-pV(n+d)Z for H, B to F and Al to Cl, cc-pwCVnZ for the d block, and aug-cc-pwCVnZ less its highest diffuse shell for the heavier p block, with core potentials from Cu on. The d block's outer cores and the heavier p block's d shells are correlated, and other cores are frozen. On 14 small reactions of ours, the local approximation was 0.014 eV (0.6% of their mean size) from canonical CCSD(T) on average, and at most 0.04 eV (3%), and bound every complex a little too weakly.", "water": "With outer waters, a water molecule's chemical potential is the step from (H₂O)₁₂ to (H₂O)₁₃, by the means of about 16 searches of each. Without them, it's that of one molecule in the continuum, at 55.34 mol/L.", "protons": "With outer waters, the proton's chemical potential is calculated, as the step from (H₂O)₁₂ to H⁺(H₂O)₁₂. Without them it isn't calculated: its hydration free energy is −1112.5 kJ/mol, which Tissandier and colleagues derived from measurements (as given by Kelly, Cramer and Truhlar, J. Phys. Chem. B 111, 408).", "properties": "Charges, spins and Wiberg's bond orders are of ωB97M-V's orbitals in SMD, in intrinsic atomic orbitals that are built on the free atoms' Hartree–Fock orbitals. The frontier levels are that calculation's too, where the lowest empty one is often a diffuse state, and the dipole is about the centre of mass.", "tests": "Of 464 species that were searched again with twice the starts, 13 came out over 14 kJ/mol lower with outer waters, which is 2.5 powers of ten in a constant, and 13 as much higher. The largest fall was 25 kJ/mol. Of 925 searches of outer waters on ions that had several, 1 ended over 25 kJ/mol above their middle one, or the lower of two. Such a stray is left out, but wouldn't be noticed in a complex with a ligand, which nearly always has only one. In 189 reactions with no outer waters, ωB97M-V/def2-QZVPPD was 2.9 kJ/mol from the main method on average (4.2% of their free energies' mean size). In 189 reactions with no outer waters, ωB97M-V by Psi4 was 0.9 kJ/mol from the main method on average (1.3% of their free energies' mean size).", "runs": "The runs below include those on rival forms, whose warnings needn't apply to the forms that are used."}, "results": [{"model": "with 12 outer waters", "equation": "[As(H₂PO₄)(OH)₂] ⇌ [As(HPO₄)(OH)₂]⁻ + H⁺", "known_error": "Against 183 pKa values of complexes and oxoacids that were measured, or follow from measured constants, ωB97M-V's values with 12 outer waters were 1.6 powers of ten off on average (26% of their mean size), with a mean error of −0.3. The other methods' average misses were: PBE0-D3(BJ) 2.2, r²SCAN-D4 2.6, CCSD(T) 2.1 (on 81). Between like-charged cases that differ only in the ion or the ligand, the 1548 changes were off by 55% of their measured mean size, and 90% of the 1221 of a power of ten or more had the right sign. Within one oxidation state, the 563 changes were off by 80% of their measured mean size, and 85% of the 362 of a power of ten or more had the right sign. The check of ωB97M-V, whose marks were 2 powers of ten, 50% and 85%, was missed. For the 50 with this case's charges, the mean error was −1.0, with a standard deviation of 2.2. For the 3 with this ion, the mean error was +0.2. For the 10 with this ligand, the mean error was −2.0, with a standard deviation of 2.0.", "scatter": "Independent searches of one solute's outer waters scatter by about 6 kJ/mol, which here is a standard deviation of about 1.4 in the value.", "pKa": {"ωB97M-V": -0.1, "PBE0-D3(BJ)": -0.1, "r²SCAN-D4": -1.3, "CCSD(T)": 0.3}, "agreement": "The 4 methods differ in sign, and span 1.6. They share the structures and the model of the water, whose errors aren't in that spread."}, {"model": "with no outer waters", "equation": "[As(H₂PO₄)(OH)₂] ⇌ [As(HPO₄)(OH)₂]⁻ + H⁺", "known_error": "Against 184 pKa values of complexes and oxoacids that were measured, or follow from measured constants, ωB97M-V's values with no outer waters were 3.7 powers of ten off on average (61% of their mean size), with a mean error of −1.6. The other methods' average misses were: PBE0-D3(BJ) 3.7, r²SCAN-D4 3.6, LC-ωPBE-D3(BJ) 3.8, CCSD(T) 4.3 (on 98). Between like-charged cases that differ only in the ion or the ligand, the 1583 changes were off by 91% of their measured mean size, and 87% of the 1256 of a power of ten or more had the right sign. Within one oxidation state, the 564 changes were off by 118% of their measured mean size, and 85% of the 363 of a power of ten or more had the right sign. The check of ωB97M-V, whose marks were 2 powers of ten, 50% and 85%, was missed. For the 51 with this case's charges, the mean error was −1.4, with a standard deviation of 3.9. For the 3 with this ion, the mean error was +1.4. For the 10 with this ligand, the mean error was −1.8, with a standard deviation of 1.5.", "pKa": {"ωB97M-V": 0.4, "PBE0-D3(BJ)": 2.8, "r²SCAN-D4": 1.6, "LC-ωPBE-D3(BJ)": 2.4, "CCSD(T)": 2.4}, "agreement": "The 5 methods agree in sign, and span 2.4. They share the structures and the model of the water, whose errors aren't in that spread.", "in_another_continuum": {"ωB97M-V in C-PCM": -0.5}}], "free_energy's_parts_kJ_per_mol": {"ωB97M-V energy in a vacuum": 1326.9, "ωB97M-V SMD solvation": -164.2, "the protons' cited hydration": -1112.5, "B3LYP-D4 nuclear motion, with spin and symmetry": -48.1, "total with no outer waters": 2.1, "ωB97M-V change to the model with outer waters": -2.8, "total with 12 outer waters": -0.7}, "species": [{"species": "[As(H₂PO₄)(OH)₂]", "spin": "singlet", "coordination_number": 3, "shape": "trigonal pyramidal", "bonds_to_the_centre": [{"donor": "phosphoryl O of H₂PO₄", "B3LYP-D4_lengths_Å": [1.892], "ωB97M-V_bond_orders": [0.65]}, {"donor": "OH", "B3LYP-D4_lengths_Å": [1.813, 1.813], "ωB97M-V_bond_orders": [0.82, 0.82]}], "ωB97M-V_charges_e": {"As": 1.44, "H₂PO₄": -0.68, "OH, on average": -0.38}, "the_ligands'_movable_protons_are_on": {"phosphoryl O": 2}, "most_positive_proton": {"on": "O", "ωB97M-V_charge_e": 0.424, "B3LYP-D4_bond_length_Å": 0.974}, "ωB97M-V_levels_eV": {"highest filled": -10.769, "lowest empty": 0.953}, "ωB97M-V_dipole_D": 14.48, "ωB97M-V_SMD_solvation_energy_kJ_per_mol": -156.5, "CCSD_T1_diagnostic": 0.0146, "B3LYP-D4_zero_point_energy_kJ_per_mol": 175.7, "symmetry_number": 1, "searched": {"relaxations by the learned potential": 660, "constitutions ranked by DFT": 38, "forms that DFT began to relax": 18}, "other_forms": [{"form": "[As(H₂PO₄)(OH)₂(H₂O)]", "spin": "singlet", "shape": "seesaw", "donors": {"phosphoryl O of H₂PO₄": 1, "OH": 2, "H₂O": 1}, "the_ligands'_movable_protons_are_on": {"phosphoryl O": 2}, "free_energy_above_it_with_no_outer_waters_kJ_per_mol": {"ωB97M-V": 15.6, "PBE0-D3(BJ)": 15.5, "r²SCAN-D4": 13.4, "LC-ωPBE-D3(BJ)": 18.3}}], "B3LYP-D4_harmonic_wavenumbers_cm⁻¹": "53 156 186 232 236 265 309 315 346 369 400 479 480 550 577 615 641 658 854 889 906 984 1029 1153 1168 1280 3370 3388 3742 3744", "B3LYP-D4_atoms_Å": "As 0.000 0.000 0.000; O 2.741 -0.425 2.093; P 2.792 -1.193 0.705; O 1.292 -1.358 0.258; O 3.450 -0.209 -0.351; O 3.554 -2.447 0.815; O 1.117 1.114 -0.894; O 0.387 0.883 1.535; H 1.984 0.213 2.134; H 2.801 0.465 -0.678; H 0.930 1.073 -1.849; H -0.276 0.667 2.216", "its_clusters_with_outer_waters": [{"hydrogen_bonds_given_to_the_outer_waters": 3, "hydrogen_bonds_taken_from_them": 5, "ωB97M-V_charge_on_them_e": 0.08, "B3LYP-D4_bonds_to_the_centre_Å": {"phosphoryl O of H₂PO₄": [1.907], "OH": [1.782, 1.803]}, "ωB97M-V_chemical_potential_less_that_with_no_outer_waters_kJ_per_mol": -5.6}], "the_first_cluster's_B3LYP-D4_atoms_Å": "As 0.000 0.000 0.000; O 1.515 1.403 2.761; P 2.525 0.993 1.597; O 1.646 0.912 0.311; O 3.494 2.196 1.428; O 3.272 -0.260 1.898; O -0.681 1.377 -0.903; O -0.747 0.496 1.564; H 0.577 1.182 2.519; H 3.041 3.105 1.200; H -0.346 1.309 -1.847; H -0.839 -0.318 2.166; O 3.263 -1.853 -0.434; H 2.520 -2.460 -0.291; H 3.309 -1.325 0.394; O 2.366 4.382 0.826; H 2.369 5.003 1.571; H 1.400 4.194 0.636; O 0.458 1.075 -3.298; H 1.279 0.579 -3.047; H -0.026 0.482 -3.894; O -0.742 -1.545 3.176; H 0.145 -1.942 2.959; H -1.413 -2.252 3.022; O -2.692 -3.451 2.777; H -2.783 -3.694 1.841; H -2.498 -4.289 3.226; O 2.099 -2.893 5.470; H 2.915 -2.530 5.848; H 1.395 -2.232 5.694; O 1.767 -2.483 2.741; H 2.000 -2.650 3.684; H 2.310 -1.710 2.473; O 1.700 1.191 5.562; H 1.704 1.325 4.592; H 1.346 2.016 5.927; O 2.793 -0.158 -2.571; H 2.918 -0.769 -1.804; H 3.243 -0.589 -3.313; O -0.197 3.872 0.263; H -0.724 3.712 1.079; H -0.291 3.023 -0.224; O 0.087 -1.059 5.817; H -0.308 -1.183 4.924; H 0.599 -0.220 5.753; O -1.770 2.966 2.384; H -1.419 3.105 3.276; H -1.490 2.055 2.143"}, {"species": "[As(HPO₄)(OH)₂]⁻", "spin": "singlet", "coordination_number": 3, "shape": "trigonal pyramidal", "bonds_to_the_centre": [{"donor": "phosphoryl O of HPO₄", "B3LYP-D4_lengths_Å": [1.855], "ωB97M-V_bond_orders": [0.71]}, {"donor": "OH", "B3LYP-D4_lengths_Å": [1.787, 1.841], "ωB97M-V_bond_orders": [0.86, 0.76]}], "ωB97M-V_charges_e": {"As": 1.39, "HPO₄": -1.47, "OH, on average": -0.46}, "the_ligands'_movable_protons_are_on": {"phosphoryl O": 1}, "most_positive_proton": {"on": "O", "ωB97M-V_charge_e": 0.413, "B3LYP-D4_bond_length_Å": 0.973}, "ωB97M-V_levels_eV": {"highest filled": -10.176, "lowest empty": 1.068}, "ωB97M-V_dipole_D": 15.01, "ωB97M-V_SMD_solvation_energy_kJ_per_mol": -320.7, "CCSD_T1_diagnostic": 0.0153, "B3LYP-D4_zero_point_energy_kJ_per_mol": 145.2, "symmetry_number": 1, "searched": {"relaxations by the learned potential": 220, "constitutions ranked by DFT": 20, "forms that DFT began to relax": 9}, "B3LYP-D4_harmonic_wavenumbers_cm⁻¹": "62 142 191 235 240 276 302 320 372 413 490 504 550 577 594 639 714 799 818 966 1043 1141 1193 1254 3194 3495 3746", "B3LYP-D4_atoms_Å": "As 0.000 0.000 0.000; O -4.045 -0.441 1.440; P -2.938 0.366 0.856; O -1.606 -0.543 0.754; O -3.141 1.027 -0.487; O -2.520 1.484 1.946; O 0.065 1.613 0.885; O -0.686 0.684 -1.502; H 0.722 1.556 1.601; H -1.628 1.842 1.732; H -1.635 0.942 -1.324", "its_clusters_with_outer_waters": [{"hydrogen_bonds_given_to_the_outer_waters": 2, "hydrogen_bonds_taken_from_them": 7, "ωB97M-V_charge_on_them_e": -0.21, "B3LYP-D4_bonds_to_the_centre_Å": {"phosphoryl O of HPO₄": [1.877], "OH": [1.788, 1.807]}, "ωB97M-V_chemical_potential_less_that_with_no_outer_waters_kJ_per_mol": -15.4}], "the_first_cluster's_B3LYP-D4_atoms_Å": "As 0.000 0.000 0.000; O -3.834 -0.779 1.786; P -2.804 0.248 1.384; O -1.453 -0.548 1.054; O -3.131 1.151 0.220; O -2.479 1.109 2.676; O 0.335 1.551 0.866; O -0.941 0.759 -1.317; H 0.617 1.418 1.813; H -2.352 2.114 2.573; H -1.799 1.087 -0.936; O -2.876 -2.139 4.096; H -1.943 -1.845 4.071; H -3.267 -1.716 3.302; O -0.173 -1.311 3.497; H -0.580 -1.202 2.616; H 0.227 -0.430 3.657; O -5.702 0.266 3.663; H -4.997 -0.138 3.112; H -6.141 0.889 3.037; O 0.962 1.281 3.494; H 1.901 1.354 3.720; H 0.503 1.988 4.014; O -0.702 4.006 0.401; H -0.280 3.116 0.499; H 0.033 4.638 0.411; O -4.530 3.381 0.934; H -3.983 3.691 1.677; H -4.025 2.597 0.602; O -6.118 -0.528 0.248; H -6.732 -1.238 0.488; H -5.307 -0.701 0.786; O -6.754 1.840 1.626; H -6.001 2.441 1.417; H -6.609 1.057 1.048; O -0.565 3.111 4.848; H -1.184 2.432 5.236; H -0.235 3.640 5.589; O -4.854 1.587 5.877; H -5.056 2.525 5.741; H -5.175 1.133 5.053; O -2.163 3.669 2.660; H -1.602 3.907 1.880; H -1.569 3.694 3.444; O -2.184 1.060 5.465; H -3.114 1.292 5.704; H -2.248 0.851 4.510"}], "run_times": ["a search by a learned potential (OrbMol-v2, with a cheap continuum), with single points by B3LYP-D4 in C-PCM water in PySCF (15 atoms): 98 s on 16 vCPUs (Intel Xeon).", "relaxation of the likeliest forms by B3LYP-D4 in C-PCM water, in PySCF, 4 runs (14 to 15 atoms): 179 to 482 s each on 8 vCPUs (AMD EPYC, Intel Xeon).", "a search by a learned potential (OrbMol-v2, with a cheap continuum), with single points and forces by B3LYP-D4 in C-PCM water in PySCF, 3 runs (15 to 17 atoms): 178 to 301 s each on 16 vCPUs (AMD EPYC, Intel Xeon).", "a search by a learned potential (OrbMol-v2, with a cheap continuum), with single points by B3LYP-D4 in C-PCM water in PySCF (3 atoms): 18 s on 8 vCPUs (AMD EPYC).", "relaxation of the likeliest forms by B3LYP-D4 in C-PCM water, in PySCF (3 atoms): 17 s on 4 vCPUs (AMD EPYC).", "vibrations by B3LYP-D4 in C-PCM water, in PySCF (3 atoms): 5 s on 4 vCPUs (AMD EPYC).", "def2-TZVPD single points in PySCF, in four functionals in SMD water, and in ωB97M-V also in C-PCM and a vacuum, 9 runs (3 to 15 atoms): 11 to 319 s each on 4 vCPUs (AMD EPYC, Intel Xeon).", "vibrations by B3LYP-D4 in C-PCM water, in PySCF, 3 runs (11 to 15 atoms): 118 to 208 s each on 16 vCPUs (AMD EPYC, Intel Xeon).", "a search of outer waters by a learned potential (OrbMol-v2, with a cheap continuum), 3 runs (47 to 51 atoms): 526 to 936 s each on 32 vCPUs (AMD EPYC, Intel Xeon).", "relaxation with outer waters by B3LYP-D4 in C-PCM water, in PySCF, 3 runs (47 to 51 atoms): 669 to 2,582 s each on 16 vCPUs (AMD EPYC, Intel Xeon).", "def2-TZVPD single points in PySCF, in three functionals in SMD water, 3 runs (47 to 51 atoms): 793 to 996 s each on 16 vCPUs (AMD EPYC).", "vibrations with outer waters by B3LYP-D4 in C-PCM water, in PySCF, 4 runs (47 to 48 atoms): 1,288 to 1,694 s each on 32 vCPUs (AMD EPYC).", "a search for forms with more bound waters by a learned potential (OrbMol-v2, with a cheap continuum), with single points by B3LYP-D4 in C-PCM water in PySCF (14 atoms): 35 s on 8 vCPUs (AMD EPYC)."]}